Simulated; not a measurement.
{"formula": "GdYCu2O2Se2", "space_group": "P4mm", "property": "band gap", "method": {"name": "HSE06, without phonons or spin–orbit coupling", "program": "dft", "known_error": "In our tests on 80 compounds of Cu or Ag, HSE06 missed the measured gap by 0.35 eV on average, and was usually too narrow."}, "notes": ["Whether the gap is direct is judged in the zone of the magnetic cell, which is twice as large as the crystal's primitive cell and folds its bands.", "HSE06 with spin–orbit coupling isn't set up here for magnets.", "The remaining notes are on the crystal's structure and ground state.", "r²SCAN binds monovalent Cu in oxides too weakly against divalent Cu and the metal, by about 0.1 eV for each Cu atom in our test against measurement. So it makes Cu₂O unstable against CuO and Cu, though the real one is stable.", "r²SCAN can choose the wrong magnetic order, or give one to a crystal that really has none."], "values": {"band_gap_eV": 2.44, "gap_type": "direct", "least_direct_gap_eV": 2.44, "band_gap_with_spin_orbit_eV": null}, "structure": {"cell": {"a": 3.89, "c": 8.74}, "sites": [["Gd", "1a", 0, 0, 0], ["Y", "1b", 0.5, 0.5, 0.26], ["Cu", "2c", 0.5, 0, 0.6313], ["O", "2c", 0.5, 0, 0.1339], ["Se", "1a", 0, 0, 0.4515], ["Se", "1b", 0.5, 0.5, 0.8115]], "relaxed_in": "r²SCAN", "starting_structure": "a calculated one from the Open Quantum Materials Database"}, "ground_state": {"method": "r²SCAN", "program": "dft", "energy_above_hull_meV_per_atom": 7, "band_gap_eV": 1.77, "magnetic_order": "antiferromagnetic"}, "run_times": {"this_property": ["HSE06 single point with band energies (16 atoms, 32 k-points, bands at 1 k-point, spin-polarised): 62 s on 16 vCPUs (Intel Xeon)."]}}